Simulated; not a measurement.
{"formula": "Na2BiMoF8", "space_group": "P2/m", "property": "effective masses", "method": {"name": "r²SCAN+U without spin–orbit coupling or phonons, as the bare bands' conductivity masses, averaged over each edge's carriers at 300 K", "program": "The DFT code and BoltzTraP2 26.3.1"}, "notes": ["A carrier's mass is the harmonic mean over directions.", "The distance to the next band is the least at one k-point, among the states within 0.1 eV of the edge.", "Spin–orbit coupling on its heavy atoms can change the masses markedly.", "The moments are held in their order, which a real crystal may have lost at 300 K. Another order, even of nearly the same energy, can halve or double a heavy mass.", "Values are capped at 50 mₑ. A heavier mass is only rough, and the interpolation's noise can make it far too light.", "These masses can depend strongly on the U, and with the same U two codes differed by a quarter in one of our tests. Real carriers in such a crystal may hop as small polarons, which are left out.", "The remaining notes are on the crystal's structure and ground state.", "The gap in r²SCAN+U may be too narrow, but a U on Mo or W can also open a gap in a crystal that is really a metal.", "r²SCAN+U can choose the wrong magnetic order, or give one to a crystal that really has none."], "caution": "Some of these results are doubtful; see the notes after them.", "structure": {"cell": {"a": 4.062, "b": 7.336, "c": 5.44, "beta": 93}, "sites": [["Na", "2i", 0, 0.2647, 0], ["Bi", "1g", 0.5, 0, 0.5], ["Mo", "1h", 0.5, 0.5, 0.5], ["F", "2m", 0.0162, 0, 0.2581], ["F", "2n", 0.0857, 0.5, 0.2684], ["F", "4o", 0.4365, 0.2694, 0.7292]], "relaxed_in": "r²SCAN+U (U = 2.7 eV on Mo)", "starting_structure": "a calculated one from the Alexandria database"}, "values": {"electron_mass_mₑ": 0.87, "electron_masses_by_direction_mₑ": {"at 9° from a": 0.66, "at 9° from the normal to the ab plane": 0.99, "along b": 1.1}, "electron_density_of_states_mass_mₑ": 0.87, "effective_density_of_conduction_states_at_300_K_per_cm3": 2e+19, "distance_to_the_next_conduction_band_of_its_spin_eV": 1.41, "hole_mass_mₑ": 22, "hole_masses_by_direction_mₑ": {"along a": 7.4, "normal to the ab plane": "over 50", "along b": "over 50"}, "hole_density_of_states_mass_mₑ": 19, "effective_density_of_valence_states_at_300_K_per_cm3": 2.1e+21, "distance_to_the_next_valence_band_of_its_spin_eV": 0.28}, "ground_state": {"method": "r²SCAN+U", "program": "dft", "energy_above_hull_meV_per_atom": 49, "magnetic_order": "antiferromagnetic"}, "notes_on_the_results": {"notes": ["Holes: 7.42 mₑ along a, 560 normal to the ab plane and 2400 along b, with a harmonic mean of 21.9. Their density-of-states mass, with all bands and valleys, is 19.2 mₑ. At the edge's own wavevector, the next band of its spin lies 0.37 eV lower. Among the states within 0.1 eV of the edge, that vertical distance falls to about 0.28 eV.", "The magnetic cell is twice as large as the crystal's primitive cell. That folds the bands, so the next band can be the same one, brought from another wavevector."], "on_the_method": {"known_error": "We have no test on magnets or on bands as narrow as its holes', whose masses depend strongly on the functional and the U, and whose real carriers often hop as small polarons."}}, "run_times": {"this_property": ["r²SCAN+U single point with band energies, 6 runs (24 atoms, 120 k-points, spin-polarised): from 18 s (bands at 1 k-point) to 2.1 min (bands at 320 k-points) on 16 vCPUs, summing to 6.5 min.", "BoltzTraP2, band interpolation and Boltzmann transport (24 atoms, 6 bands, 493 irreducible k-points): 4 s on 4 vCPUs (AMD EPYC).", "Together these used 1.7 vCPU-hours."]}}